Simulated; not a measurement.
{"material": "amorphous Ti₀.₉Sc₀.₁O₁.₉₅ on Ge", "family": "amorphous insulators on silicon, germanium and other cubic channels", "design": {"channel": "Ge", "host": "Ti", "guest": "Sc", "share": 0.1, "nitrogen": 0}, "what": "band alignment of amorphous Ti₀.₉Sc₀.₁O₁.₉₅ and Ge(001), as the mean of 10 stacks", "method": "A stack is periodic, with two abrupt interfaces on Ge(001), and has no native oxide, interlayer or hydrogen. No fixed charge is added. The insulator has just enough extra anions to take the electrons of the faces' cut bonds. The insulator was melted and quenched between the faces by the learned potential PET-MAD, with every mass set to 25 u, under restraints that keep the channel whole, its back bonds free of anions, the anions apart and the film unpolarised. Then r²SCAN relaxed it for up to about eight steps at one k-point, with the channel's inner planes held, and lined up the two sides by the potentials at their atoms. The insulator's edges are medians over 6 cells of the glass alone, which PET-MAD quenched and r²SCAN relaxed. They are from PBE0 with 1/ε∞ of exact exchange, in one snapshot of PET-MAD's zero-point and 300 K vibrations. The channel's edges are HSE06's at r²SCAN's lattice, with the valence edge raised as spin–orbit coupling raises r²SCAN's. The code is our DFT code, but for the channel's lattice and spin–orbit shift and the glass's ε∞, which are VASP's. VASP is version 6.6.1, in our patched build r9 for the channel, and our patched build r10 for the permittivity. Stacks and cells of the glass are tested by their structures, with limits of our own, and those that fail are left out of the means. A stack fails if no chain of bonds leads through its insulator, if it holds a molecule of N₂, or if it partly crystallised. A cell of the glass fails for either of the last two reasons, and also counts as partly crystallised if neighbouring cations' bond-order vectors q₆ overlap by over 0.5 on average. One with a bond between two anions is also run in r²SCAN on 2×2×2 k-points, and fails unless it has a gap of at least 0.5 eV there. Any that fail several tests are counted under only one. The method's own check against measurements was made without these tests. In 1 of the 6 cells of the glass that count, the relaxation stopped with a force of over 0.1 eV/Å left. The largest is 0.51 eV/Å. In 4 of the 6 cells of the glass that count, the conduction edge passes over a different number of empty levels in the snapshot than at rest, so its shift with the vibrations is partly a change of level. PET-MAD gives forces in two ways, as the gradient of its energy and by a quicker direct prediction, which needn't agree with it. The glass alone was quenched with the gradient. The stacks, and the glasses in the method's own check against measurements, were quenched with the direct forces. On average, the middles of the stacks' films are 96% as dense as the glass. In 1 of the 10 stacks that count, the potential bends inside the channel as if that had lost electrons to the film. The optical permittivity is from r²SCAN in VASP.", "check_against_measurements": {"summary": "This method failed its check, against internal photoemission from one group on 12 channels and photoemission from seven groups on silicon. Between channels, a change in the insulator's conduction edge over the channel's valence edge was 0.68 eV off (root mean square), where 0.5 was allowed and predicting no change gives 0.70. A change of insulator was 0.69 eV off for electrons, against 0.64, and 0.87 for holes, against 0.92. Without silica, both were about twice as far off as predicting no change. Against internal photoemission, the conduction edges of insulators other than silica lay 0.5 eV too low on silicon, on average, and 0.5 eV too high on germanium. Barriers for holes were 0.7 eV too high on average, and Al₂O₃'s and HfO₂'s on silicon 0.9 to 2.3 eV too high. Nine of the alloy channels weren't compared, SiGe among them. The channel's gap, which the barrier for electrons subtracts, is unchecked, as are the density, the permittivity and the bonds.", "properties": {}}, "caveats": ["The potential feels no long-range field, and it sets where the ions near the interface end up, and so the interface's dipole. Melting eight pairs again in r²SCAN moved their mean barriers by up to 0.7 eV, and the standard errors leave that out.", "A stack has a gap if r²SCAN gives it over 0.3 eV at its one k-point. The others are averaged in, and the mean is unsound if they are the majority.", "By our own rule, a cell is partly crystallised if its cations' strongest Bragg peak is over half a perfect crystal's. Glassy ones have 0.15 to 0.4 of it, and some lie between.", "The hybrid's gaps of these glasses can miss those of real films by about 2 eV either way. Silica's is 9.9 eV against a measured 8.9 (Afanas'ev and Stesmans, 2000)."], "percent_of_stacks_with_a_gap": 90.0, "channel_gap_ev": 0.618, "values": {"electron_barrier_ev": 1.399, "hole_barrier_ev": 2.898, "insulator_gap_ev": 4.915, "density_g_cm3": 3.324, "optical_permittivity": 4.482}, "standard_errors_of_sampling": {"electron_barrier_ev": 0.122, "hole_barrier_ev": 0.113, "insulator_gap_ev": 0.058, "density_g_cm3": 0.024, "optical_permittivity": 0.037}, "standard_deviation_between_stacks_ev": 0.349, "with_the_glass_edges_from": {"r2scan": {"electron_barrier_ev": 0.602, "hole_barrier_ev": 2.125}, "hse06": {"electron_barrier_ev": 1.153, "hole_barrier_ev": 2.776}, "dielectric_dependent_pbe0_at_rest": {"electron_barrier_ev": 1.415, "hole_barrier_ev": 3.032}}, "tests_of_the_structures": {"stacks": {"calculated": 10, "passed": 10}, "cells_of_the_glass": {"calculated": 6, "passed": 6}}, "definitions": "The barrier for holes is the channel's valence edge less the insulator's, and that for electrons is the insulator's conduction edge less the channel's. By our own rule, the glass's valence edge passes over one filled level for every 20 anions, which in oxides usually puts it 0.2 to 0.7 eV under the highest, and with nitrogen can put it further. Its conduction edge passes over up to as many empty levels that are spread over fewer than ten atoms.", "run_times": ["r²SCAN and HSE06 on the channel's crystal in our DFT code (8 atoms): 44 s on 16 vCPUs (Intel Xeon).", "melt and quench of the insulator on the channel with PET-MAD, 10 runs (231 atoms): 574 to 2,072 s each on 16 vCPUs (AMD EPYC, Intel Xeon).", "r²SCAN relaxation of the stack in our DFT code, 10 runs (231 atoms): 263 to 1,031 s each on 16 vCPUs (AMD EPYC, Intel Xeon).", "melt, quench and vibrations of the glass with PET-MAD, on its energy's gradient, 6 runs (106 atoms): 3,785 to 3,989 s each on 4 vCPUs (AMD EPYC).", "r²SCAN relaxation of the glass in our DFT code, 6 runs (106 atoms): 157 to 917 s each on 16 vCPUs (AMD EPYC, Intel Xeon).", "levels of the glass in our DFT code, once with HSE06 and twice with dielectric-dependent PBE0, 6 runs (106 atoms): 268 to 999 s each on 16 vCPUs (AMD EPYC, Intel Xeon)."]}